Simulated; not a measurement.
{"formula": "V6NiAu", "space_group": "Pm-3", "property": "magnetic moments under pressure", "method": {"name": "r²SCAN, from cells of slightly less and more volume with the shape and atoms relaxed, at 0 K", "program": "dft", "known_error": "In our tests of r²SCAN on three strongly magnetic metals, the net moment's fall with pressure was within 12% of the measured one in two of them, but three times too small in YFe₂, and in 29 crystals whose d ln m/d ln V was 1 or more, another meta-GGA found no magnetic order in half, and typically differed by a factor of two in the rest."}, "notes": ["The values leave out spin–orbit coupling.", "The remaining notes are on the crystal's structure and ground state.", "r²SCAN can give a metal moments that are too large, or that the real one lacks, and can choose the wrong order."], "structure": {"cell": {"a": 4.769}, "sites": [["V", "6f", 0.242, 0, 0.5], ["Ni", "1a", 0, 0, 0], ["Au", "1b", 0.5, 0.5, 0.5]], "relaxed_in": "r²SCAN", "starting_structure": "a calculated one from the Open Quantum Materials Database"}, "values": {"log_moment_slope_with_log_volume": 4.67, "hydrostatic_bulk_modulus_GPa": 174}, "ground_state": {"method": "r²SCAN", "program": "dft", "energy_above_hull_meV_per_atom": 32, "magnetic_order": "antiferromagnetic"}, "notes_on_the_results": {"notes": ["With 2% less and more volume (steps of 0.02 in ln V), and the shape and atoms relaxed, in the same magnetic order, the pressure changes by +3.67 and −3.30 GPa, which is a bulk modulus of 174 GPa.", "The integral of the spin density's size, which is 0.73 μB per atom, changes by −9.30% when squeezed and by +9.37% when stretched, so d ln m/d ln V is 4.67."]}, "run_times": {"this_property": ["r²SCAN relaxation in a fixed cell, 5 runs (8 atoms, 864 k-points, spin-polarised): from 31 s (2 steps) to 70 s (3 steps) on 16 vCPUs, summing to 3.9 min."]}}